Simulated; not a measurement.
{"formula": "NaBa3BiO6", "space_group": "R-3c", "property": "effective masses", "method": {"name": "r²SCAN without spin–orbit coupling or phonons, as the bare bands' conductivity masses, averaged over each edge's carriers at 300 K", "program": "The DFT code and BoltzTraP2 26.3.1", "known_error": "We have no test on bands as narrow as its holes', whose masses depend strongly on the functional, and whose real carriers often hop as small polarons, while in our tests the electrons' masses of 12 semiconductors were 8% off HSE06's."}, "notes": ["A carrier's mass is the harmonic mean over directions.", "The distance to the next band is the least at one k-point, among the states within 0.1 eV of the edge.", "Spin–orbit coupling on its heavy atoms can change the masses markedly.", "Coordinates of k are in the reciprocal axes of the conventional cell.", "The remaining notes are on the crystal's structure and ground state.", "The gap in r²SCAN is typically 20 to 30% too narrow, by our tests."], "structure": {"cell": {"a": 10.432, "c": 12.121}, "sites": [["Na", "6a", 0, 0, 0.25], ["Ba", "18e", 0.3504, 0, 0.25], ["Bi", "6b", 0, 0, 0], ["O", "36f", 0.0214, 0.1753, 0.3972]], "relaxed_in": "r²SCAN", "starting_structure": "a calculated one from the Materials Project"}, "values": {"electron_mass_mₑ": 0.63, "electron_density_of_states_mass_mₑ": 0.6, "effective_density_of_conduction_states_at_300_K_per_cm3": 1.2e+19, "conduction_bottom_at": "Γ", "distance_to_the_next_conduction_band_eV": 0.47, "hole_mass_mₑ": 3.1, "hole_masses_by_direction_mₑ": {"in the ab plane": 3.8, "along c": 2.2}, "hole_density_of_states_mass_mₑ": 5.6, "effective_density_of_valence_states_at_300_K_per_cm3": 3.3e+20, "valence_top_at": "zone-boundary point k = (0.5, 0.5, 0)", "distance_to_the_next_valence_band_eV": 0.0}, "ground_state": {"method": "r²SCAN", "program": "dft", "energy_above_hull_meV_per_atom": 0, "magnetic_order": "none"}, "run_times": {"this_property": ["r²SCAN single point with band energies, 5 runs (22 atoms, 32 k-points): from 9 s (bands at 23 k-points) to 53 s (bands at 320 k-points) on 16 vCPUs (AMD EPYC), summing to 2.3 min.", "r²SCAN single point with band energies (22 atoms, 32 k-points, bands at 3 k-points): 12 s on 4 vCPUs (AMD EPYC).", "BoltzTraP2, band interpolation and Boltzmann transport (22 atoms, 11 bands, 319 irreducible k-points): 17 s on 4 vCPUs (AMD EPYC).", "Together these used 39 vCPU-minutes."]}}